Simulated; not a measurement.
{"formula": "SrBiGaO5", "space_group": "C2/c", "property": "Seebeck coefficient against doping and temperature", "of": {"carriers": "electrons"}, "method": {"name": "Boltzmann equation at a constant relaxation time, on HSE06's bands with spin–orbit coupling, as our own script fitted them to its levels and r²SCAN's", "program": "The DFT code and BoltzTraP2 26.3.1", "known_error": "In our only tests with gaps over 1 eV in r²SCAN, on three oxides and TiCoSb, whose gaps reach 2.2 eV, it fell short of all 14 measured coefficients, typically by a third."}, "notes": ["BoltzTraP2 interpolated the bands from 246 k-points that symmetry leaves distinct, and misses further points near the edges by about 1 meV.", "Each mass is that of one parabolic band with as many electrons and the same conductivity or Seebeck coefficient.", "The values without an axis are for grains of all orientations side by side. In so low a symmetry the axes are the conductivity's principal ones, which are found anew at each doping and temperature.", "While one sign of carrier conducts, the coefficient depends on how the relaxation time changes with energy, and not on its length. The second set of values has scattering in proportion to the density of states, which in doped crystals missed measurements by more, nearly always falling short, and sometimes had the wrong sign.", "The highest power factor is sought among the dopings of 10¹⁷ to 10²¹ per cm³ that give the coefficient the carriers' own sign, and leave the Fermi level within 0.5 eV of the gap.", "Doping only moves the Fermi level in the static crystal's bands, which is crude at 10²¹ per cm³. Phonon drag and polarons are left out, and whether the crystal can be so doped or so heated isn't calculated.", "The remaining notes are on the crystal's structure and ground state.", "The gap in r²SCAN is typically 20 to 30% too narrow, by our tests."], "caution": "Some of these results are doubtful; see the notes after them.", "values": {"net_doping_per_cm3": [1e+18, 1e+19, 1e+20, 1e+21], "seebeck_coefficient_microvolt_per_K": {"300 K": [-368, -181, -54, null], "600 K": [-459, -265, -102, null], "900 K": [-514, -318, -142, null]}, "seebeck_coefficient_with_scattering_by_density_of_states_microvolt_per_K": {"300 K": [-316, -138, -30, null], "600 K": [-406, -215, -62, null], "900 K": [-458, -263, -92, null]}, "seebeck_coefficient_by_axis_microvolt_per_K": {"best conducting": {"300 K": [-367, -181, -54, null], "600 K": [-459, -265, -102, null], "900 K": [-514, -318, -140, null]}, "second": {"300 K": [-368, -181, -54, null], "600 K": [-460, -266, -102, null], "900 K": [-515, -319, -142, null]}, "third": {"300 K": [-368, -181, -54, null], "600 K": [-459, -266, -102, null], "900 K": [-515, -319, -143, null]}}, "conductivity_over_relaxation_time_1e18_per_ohm_m_s": {"300 K": [0.072, 0.71, 6.4, null], "600 K": [0.069, 0.68, 6.2, null], "900 K": [0.065, 0.64, 6.0, null]}, "conductivity_over_relaxation_time_by_axis_1e18_per_ohm_m_s": {"best conducting": {"300 K": [0.077, 0.76, 6.8, null], "600 K": [0.072, 0.72, 6.6, null], "900 K": [0.068, 0.68, 6.3, null]}, "second": {"300 K": [0.074, 0.73, 6.6, null], "600 K": [0.07, 0.69, 6.4, null], "900 K": [0.066, 0.66, 6.2, null]}, "third": {"300 K": [0.067, 0.66, 5.9, null], "600 K": [0.063, 0.62, 5.7, null], "900 K": [0.06, 0.59, 5.5, null]}}, "fermi_level_above_the_conduction_band_bottom_eV": {"300 K": [-0.04, 0.03, 0.19, null], "600 K": [-0.15, -0.02, 0.18, null], "900 K": [-0.27, -0.08, 0.16, null]}, "conductivity_mass_in_electron_masses": {"300 K": [0.39, 0.39, 0.44, null], "600 K": [0.41, 0.42, 0.45, null], "900 K": [0.43, 0.44, 0.47, null]}, "seebeck_mass_in_electron_masses": {"300 K": [0.37, 0.38, 0.39, null], "600 K": [0.38, 0.39, 0.4, null], "900 K": [0.39, 0.39, 0.4, null]}, "highest_power_factor_over_relaxation_time_1e10_W_per_m_K2_s": {"300 K": 2.5, "600 K": 6.8, "900 K": 12}, "doping_at_that_power_factor_per_cm3": {"300 K": 2e+19, "600 K": 6e+19, "900 K": 1e+20}, "seebeck_coefficient_at_that_power_factor_microvolt_per_K": {"300 K": -130, "600 K": -137, "900 K": -139}, "gap_of_these_bands_eV": 2.55}, "structure": {"cell": {"a": 7.015, "b": 9.51, "c": 7.6, "beta": 114.2}, "sites": [["Sr", "4e", 0, 0.3388, 0.25], ["Bi", "4a", 0, 0, 0], ["Ga", "4e", 0, 0.6887, 0.25], ["O", "4e", 0, 0.083, 0.25], ["O", "8f", 0.1067, 0.2041, 0.6089], ["O", "8f", 0.1869, 0.4383, 0.9207]], "relaxed_in": "r²SCAN", "starting_structure": "a calculated one from the Alexandria database"}, "ground_state": {"method": "r²SCAN", "program": "dft", "energy_above_hull_meV_per_atom": 10, "magnetic_order": "none"}, "notes_on_the_results": {"notes": ["The bands are r²SCAN's, corrected by a fit to HSE06's own levels at 52 k-points. Near the edges the fit misses a point that is left out of it by about 9 meV, on average.", "The bands have a gap of 2.55 eV, against a gap of 1.65 eV in r²SCAN with spin–orbit coupling.", "Within 0.3 eV of their bottom, the conduction bands have minima at Γ (one valley).", "A null Seebeck coefficient at one doping is where the Fermi level would lie over 0.5 eV beyond the gap, which wasn't calculated."]}, "run_times": {"this_property": ["r²SCAN+SOC single point with band energies, 6 runs (16 atoms, 45 k-points): from 11 s (bands at 10 k-points) to 43 s (bands at 81 k-points) on 16 vCPUs, summing to 2.4 min.", "Gaussian-process model of a hybrid's correction to the bands, 4 runs: 1 to 3 s each on 4 vCPUs (AMD EPYC), summing to 8 s.", "HSE06+SOC single point with band energies, 4 runs (16 atoms, 3×3×3 k-mesh, light settings): from 64 s (bands at 12 k-points) to 2.0 min (bands at 9 k-points) on 16 vCPUs, summing to 6.1 min.", "BoltzTraP2, band interpolation and Boltzmann transport (16 atoms, 15 bands, 246 irreducible k-points): 9 s on 4 vCPUs (AMD EPYC).", "BoltzTraP2, band interpolation and search for valleys (16 atoms, 15 bands, 246 irreducible k-points): 4 s on 4 vCPUs (AMD EPYC).", "Together these used 2.3 vCPU-hours."]}}